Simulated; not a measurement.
{"title": "Diffusion of Sb through β-W, by vacancies", "series": ["Guests in β-W, on the host's site", "Sb in elemental metals, on the host's site"], "method": "Plane-wave PAW DFT in our DFT code, in a neutral periodic cell of the ideal crystal, of fixed size, at 0 K, with no zero-point energy or spin–orbit coupling. The learned potentials PET-MAD-S 1.6 and PET-OMat-S 1.0 proposed starting structures, and give none of the values. r²SCAN relaxed them with quicker settings: a 2×2×2 k-mesh, a smearing of 0.2 eV, coarser grids, larger cores for a host's late metals, and plane waves that fade out around 390 eV. r²SCAN's energies are single points at those structures, on a 5×5×5 mesh (interpolated from a coarser one) with that cutoff at 390 eV and a search for lower electronic and magnetic states, and are extrapolated from a smearing of 0.1 eV to none. PBEsol, RPBE and optB86b-vdW gave single points on the coarse mesh, with spin only where r²SCAN has moments and with those structures stretched to each one's own lattice, and take r²SCAN's correction for the mesh.", "search": "As the barrier was high, each potential led a search of its own. In the one that is kept, the potential found 16 forms and tried 55 paths between them. Over both, r²SCAN made 50 relaxations, screened the saddles that could matter by single points, and made 26 climbing-image elastic bands, from bent starts. No saddle's vibrations were calculated. The search allows one vacancy, within 5.1 Å of the guest, and at most one host atom on a wrong site, so it leaves out clusters of vacancies. This is diffusion through the perfect lattice, while in a real film grain boundaries are often much faster.", "definitions": "The migration barrier is the highest saddle of the lowest path found on which the guest can travel without end, over the defect's lowest form. The pair has to travel as a whole, so the vacancy must also get round the guest, or leave it and come back. A binding energy is positive where the two attract. The activation energies are the highest saddle over the lone guest on its site, with and without the cost of making the vacancy, and hold at low temperature while few guests are paired. But where a vacancy costs less than the binding energy, most guests on these sites are paired in equilibrium, so the one with equilibrium vacancies counts from the pair, and equals the migration barrier. Clusters aren't allowed for. A guest that prefers another sort of site has to pay that difference too. A removed host atom joins the host. A relaxation volume is by how much the defect would swell a free crystal, and directions are on the conventional cell's three axes.", "known_errors": "Against measurements, the main method's activation energies were 7% off on average (0.23 eV, and at worst 32% too low, for Pt in Pt) for self-diffusion in 9 metals, and 6% off on average (0.22 eV, and at worst 17% too high, for Al in Zr) for 14 solutes in Ni, W, Ti and Zr. Differences between guests in one host were off by 0.28 eV, which is 74% of their mean size, and 10 of the 11 over 0.3 eV had the right sign. That misses our mark for the differences. The barrier wasn't checked apart from the other terms. In tests, a final mesh 1.6 times as dense moved 9 barriers by 0.01 eV on average (0.4% of their size, and 0.03 eV at most), and 21 vacancies' formation energies by 0.03 eV on average (1.4% of their size, and 0.13 eV at most). Cells of twice the size moved 14 barriers by 0.09 eV on average (3.0% of their size, and 0.39 eV at most), and 12 vacancies' formation energies by 0.07 eV on average (2.3% of their size, and 0.29 eV at most). VASP in our DFT code's place moved 7 barriers by 0.01 eV on average (0.3% of their size, and 0.02 eV at most), and 4 vacancies' formation energies by 0.01 eV on average (0.3% of their size, and 0.02 eV at most). The search can miss a lower path or form. Of 53 routes that a test searched again, twice as hard and with other potentials, 4 ended with a saddle or a resting form over 0.1 eV lower, and 2 with one that much higher, by up to 23% of the barrier. Binding energies are less sure in proportion. The denser mesh moved 7 of them by 0.03 eV on average (9% of their size, and 0.06 eV at most), and the larger cells moved 10 by 0.04 eV (10%, and 0.14 eV at most).", "host": {"name": "β-W", "structure": "A15 (the β phase)", "space_group": "Pm-3n (223)", "r²SCAN lattice constants, Å": [5.054, 5.054, 5.054], "r²SCAN bulk modulus, GPa": 314, "supercell": "128 sites, at least 14.29 Å from their images"}, "values": {"migration barrier, eV": {"r²SCAN": 3.64, "PBEsol": 3.48, "RPBE": 3.46, "optB86b-vdW": 3.46}, "vacancy's formation energy, eV": {"r²SCAN": 3.76, "PBEsol": 3.75, "RPBE": 3.47, "optB86b-vdW": 3.61}, "activation energy with equilibrium vacancies, eV": {"r²SCAN": 6.28, "PBEsol": 6.09, "RPBE": 5.8, "optB86b-vdW": 5.88}, "binding energy of the lowest pair, eV": {"r²SCAN": 1.12, "PBEsol": 1.14, "RPBE": 1.13, "optB86b-vdW": 1.19}, "activation energy at a fixed concentration of vacancies, eV": {"r²SCAN": 2.52, "PBEsol": 2.34, "RPBE": 2.33, "optB86b-vdW": 2.28}, "the path's highest hop that moves the guest": {"in which": "the guest moves 2.12 Å", "its top over the lowest pair, eV": {"r²SCAN": 1.43, "PBEsol": 1.35, "RPBE": 1.3, "optB86b-vdW": 1.33}}, "directions": "That barrier is for travel in all three dimensions.", "agreement": "r²SCAN, PBEsol, RPBE and optB86b-vdW put the migration barrier from 3.46 to 3.64 eV, a spread of 5% of r²SCAN's value."}, "rates": {"about": "Each is log₁₀ of a rate in s⁻¹, as ν exp(−E/kT) with that functional's energy. ν is 3.5 THz, the frequency in a sine-shaped well of the limiting hop's r²SCAN height, length and mass. That leaves out the entropy and the number of equivalent hops, which can add two or more decades, and an error of 0.1 eV is 0.75 decades at 400 °C.", "one pair's passages over the highest saddle": {"100 °C": {"r²SCAN": -36.6, "PBEsol": -34.5, "RPBE": -34.2, "optB86b-vdW": -34.2}, "400 °C": {"r²SCAN": -14.7, "PBEsol": -13.5, "RPBE": -13.4, "optB86b-vdW": -13.4}, "800 °C": {"r²SCAN": -4.5, "PBEsol": -3.8, "RPBE": -3.7, "optB86b-vdW": -3.7}}, "one guest atom's, with equilibrium vacancies": {"100 °C": {"r²SCAN": -72.3, "PBEsol": -69.8, "RPBE": -65.8, "optB86b-vdW": -66.9}, "400 °C": {"r²SCAN": -34.5, "PBEsol": -33.1, "RPBE": -30.9, "optB86b-vdW": -31.5}, "800 °C": {"r²SCAN": -17.0, "PBEsol": -16.1, "RPBE": -14.7, "optB86b-vdW": -15.1}}}, "the lowest form, in r²SCAN": {"form": "The guest is on a site of W, 0.4 Å from its centre. Empty site: W (2.1 Å from the guest).", "guest's nearest atoms' distances, Å": {"W": [2.75, 2.75, 2.85, 2.99, 2.99, 2.99, 2.99, 3.0, 3.0, 3.28, 3.28, 3.29, 3.29]}, "guest's Bader charge, e": -0.14, "guest's Bader volume, Å³": 20.4, "guest's moment, μB": 0.0, "relaxation volume, Å³": -3.7, "atoms around the guest (x y z from it, Å)": "W -0.90 0.00 -2.59; W -0.90 0.00 2.59; W 2.85 0.00 0.00; W -0.87 2.55 -1.29; W -0.87 2.55 1.29; W -0.87 -2.55 1.29; W -0.87 -2.55 -1.29; W 1.64 2.50 0.00; W 1.64 -2.50 0.00; W 1.65 1.27 -2.54; W 1.65 -1.27 2.54; W 1.65 -1.27 -2.54; W 1.65 1.27 2.54"}, "the highest saddle, in r²SCAN": {"on a hop in which": "an atom of W moves 2.67 Å", "that atom's nearest atoms' distances, Å": {"W": [2.49, 2.59, 2.64, 2.69, 2.84, 3.1, 3.15]}, "guest's nearest atoms' distances, Å": {"W": [2.77, 2.83, 2.84, 2.85, 2.89, 2.9, 2.91, 2.91, 2.92, 2.93, 2.95, 3.29]}, "guest's Bader charge, e": -0.56, "guest's Bader volume, Å³": 19.8, "guest's moment, μB": 0.0, "relaxation volume, Å³": -2.8, "atoms around the guest (x y z from it, Å)": "W -1.19 0.03 2.51; W 2.52 1.27 -0.16; W 2.52 -1.30 -0.10; W -0.07 -2.60 1.17; W -0.13 2.65 1.14; W -0.08 2.54 -1.40; W -0.07 -2.55 -1.39; W -2.61 -1.29 -0.10; W -2.62 1.28 -0.10; W 1.21 0.00 -2.66; W -1.33 -0.01 -2.63; W 1.67 1.24 2.55"}, "path": {"about": "Energies here are r²SCAN's with the quicker settings, over form A, which is the lowest with the final ones. These hops can be repeated without end, and each round advances the guest by 2.92 Å along [1 -1 -1] on average.", "forms": {"A": {"energy, eV": 0.0, "form": "The guest is on a site of W, 0.4 Å from its centre. Empty site: W (2.1 Å from the guest)."}, "B": {"energy, eV": 1.05, "form": "The guest is on a site of W, 0.56 Å from its centre. Empty site: W (2.3 Å from the guest)."}, "C": {"energy, eV": 0.34, "form": "The guest is on a site of W, 0.17 Å from its centre. Empty site: W (2.7 Å from the guest)."}, "D": {"energy, eV": 1.41, "form": "The guest is on a site of W, 0.01 Å from its centre. Empty site: W (4.4 Å from the guest)."}}, "hops": [{"from": "A", "to": "B", "in which": "an atom of W moves 2.97 Å", "top, eV": 3.46}, {"from": "B", "to": "C", "in which": "the guest moves 2.12 Å", "top, eV": 1.44}, {"from": "C", "to": "D", "in which": "an atom of W moves 2.67 Å", "top, eV": 3.64}, {"from": "D", "to": "C", "in which": "an atom of W moves 2.67 Å", "top, eV": 3.64}, {"from": "C", "to": "B", "in which": "the guest moves 2.12 Å", "top, eV": 1.44}, {"from": "B", "to": "A", "in which": "an atom of W moves 2.97 Å", "top, eV": 3.46}]}, "run_times": ["r²SCAN relaxation of the perfect supercell, in our DFT code (128 atoms): 149 s on 16 vCPUs (AMD EPYC).", "r²SCAN single points at the full cutoff, on the fine mesh with a search for lower electronic states, and on the coarse mesh, in our DFT code, 2 runs (127 to 128 atoms): 1,585 to 1,845 s each on 16 vCPUs (AMD EPYC).", "single points in PBEsol, RPBE, optB86b-vdW, in our DFT code, 2 runs (127 to 128 atoms): 244 to 515 s each on 8 vCPUs (AMD EPYC, Intel Xeon).", "relaxations of a reference crystal or molecule in each functional, in our DFT code, 6 runs (1 to 8 atoms): 4 to 56 s each on 8 vCPUs (AMD EPYC, Intel Xeon).", "a search for forms and paths with the learned potential PET-OMat-S 1.0, which only proposes structures (127 atoms): 485 s on 8 vCPUs (AMD EPYC).", "a stretch of the search for the lowest path, which is many r²SCAN relaxations and elastic bands, in our DFT code, 2 runs (127 atoms): 324 to 556 s each on one H100.", "a search for forms and paths with the learned potential PET-MAD-S 1.6, which only proposes structures (127 atoms): 710 s on 8 vCPUs (Intel Xeon).", "r²SCAN single points at the full cutoff, on the fine mesh with a search for lower electronic states, and on the coarse mesh, in our DFT code, 6 runs (127 to 128 atoms): 40 to 45 s each on one H100.", "single points in PBEsol, RPBE, optB86b-vdW, in our DFT code, 2 runs (127 to 128 atoms): 11 to 35 s each on one H100.", "a search for single sites' forms with the learned potential PET-OMat-S 1.0, which only proposes structures, 2 runs (127 to 128 atoms): 95 to 519 s each on 4 vCPUs (AMD EPYC).", "r²SCAN relaxations of one site, in our DFT code, 2 runs (127 to 128 atoms): 553 to 580 s each on 8 vCPUs (AMD EPYC 9755, Intel Xeon)."]}